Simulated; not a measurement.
{"formula": "CuAlTe2", "space_group": "I-42d", "property": "surface energy and band edges", "of": {"face": "(1 1 2)", "terminations": ["2 Te, with CuAl at 0.87 Å beneath it as cut", "CuAl, with 2 Te at 0.87 Å beneath it as cut"]}, "method": {"name": "r²SCAN+rVV10 on a slab", "program": "dft"}, "notes": ["The cut breaks 3.2 Al–Te (2.63 Å) and 3.2 Cu–Te (2.57 Å) bonds per nm², for the two new faces together.", "The slab's two sides differ, so its energy and stress are their means, and any pair of numbers is in the order of the terminations.", "The slab is bare and stoichiometric. A learned potential (PET-OMat) chose its cut.", "The values leave out spin–orbit coupling.", "The remaining notes are on the crystal's structure and ground state.", "r²SCAN+rVV10 puts Cu's and Ag's filled d levels too high, so such a compound's gap is typically 0.6 to 1.1 eV too narrow, and can close.", "With spin–orbit coupling a gap in r²SCAN+rVV10 is usually too narrow, so it needn't be nearer the real one than the gap without."], "caution": "Some of these results are doubtful; see the notes after them.", "values": {"mean_surface_energy_J_per_m2": null, "ionisation_energy_eV": null, "electron_affinity_eV": null}, "structure": {"cell": {"a": 6.015, "c": 11.953}, "sites": [["Cu", "4a", 0, 0, 0], ["Al", "4b", 0, 0, 0.5], ["Te", "8d", 0.2408, 0.25, 0.125]], "relaxed_in": "r²SCAN+rVV10", "starting_structure": "a calculated one from the Materials Project", "slab": {"atoms": 40, "thickness_A": 17.3, "surface_cell": {"a": 7.34, "b": 8.51, "gamma": 90.0}}}, "ground_state": {"method": "r²SCAN+rVV10", "program": "dft", "energy_above_hull_meV_per_atom": 0, "magnetic_order": "none"}, "notes_on_the_results": {"notes": ["As cut, the slab has an electric field inside, from a polar cut or from charge that passes between its sides, and it wasn't relaxed. Another termination of this face needn't have one. Such a field tilts a slab's levels, and makes its energy depend on its thickness. So its figures are unreliable, and none is given as a value."], "on_the_method": {"known_error": "None applies, since it gives no value."}}, "run_times": {"this_property": ["The learned potential PET-OMat, first guess at the structure, which DFT may not use (8 atoms): 11 s on 4 vCPUs (Intel Xeon).", "The learned potential PET-OMat, screening and relaxations of candidate slabs, 4 runs (at most 128 atoms): from 40 s (1 face) to 3.1 min (13 faces) on 16 vCPUs (Intel Xeon), summing to 6.7 min.", "r²SCAN+rVV10 relaxation in a fixed cell, 6 runs (cell with vacuum): from 1.9 min (32 atoms, 9 k-points, 4 steps) to 47 min (64 atoms, 8 k-points, 8 steps) on 16 vCPUs, summing to 72 min.", "r²SCAN+rVV10 single point, 6 runs: from 18 s (8 atoms, 54 k-points) to 2.3 min (24 atoms, 4 k-points, cell with vacuum) on 4 vCPUs, summing to 6.7 min.", "r²SCAN+rVV10 single point, 11 runs: from 19 s (8 atoms, 160 k-points) to 5.5 min (64 atoms, 10 k-points, cell with vacuum) on 16 vCPUs, summing to 24 min.", "r²SCAN+rVV10 single point with band energies, 3 runs (cell with vacuum): from 1.7 min (32 atoms, 12 k-points, bands at 20 k-points) to 18 min (64 atoms, 10 k-points, bands at 14 k-points) on 16 vCPUs, summing to 26 min.", "r²SCAN+rVV10 single point with band energies, 2 runs (8 atoms, bands at 1 k-point): 28 s (32 k-points) and 31 s (75 k-points) on 4 vCPUs (Intel Xeon).", "HSE06 single point with band energies (8 atoms, 75 k-points, bands at 4 k-points): 56 s on 16 vCPUs (AMD EPYC).", "HSE06 single point, 3 runs (cell with vacuum): from 2.9 min (24 atoms, 4 k-points) to 35 min (40 atoms, 3 k-points) on 16 vCPUs, summing to 48 min.", "Together these used 48 vCPU-hours.", "These runs were for 4 cuts of its faces together."]}}